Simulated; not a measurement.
{"formula": "EuHP4O12", "space_group": "P-1", "property": "orbital make-up of the electronic states", "method": {"name": "r²SCAN, with Löwdin's projections of the states", "program": "our DFT code", "known_error": "In our tests on 61 crystals, our DFT code and VASP agreed within 0.05 eV on a centre and 1 point on a share nine times in ten, but another choice of orbitals often changes a share by 10 to 60% of itself, and typically moves a centre by 0.1 eV, or by 0.3 for an early metal's d and 0.7 for a metal's p."}, "notes": ["Our DFT code projects the states on free atoms' orbitals, made orthogonal by Löwdin's method, and our own script averages over energy, so counts and shares are approximate.", "A shell's centre is the mean energy of the middle 80% of its filled states, over all its element's atoms, and its marks are the means around their 10% and 90% points. Its count includes its share of the bonds, so a formally empty shell has one too.", "Energies are from the valence-band top, and states are counted down to −12 eV. A shell may have gaps between its marks, so its centre is a mean and needn't be a level. Weight in a distant band can pull a mark far out, and the centre too.", "The shares of the highest filled and the lowest empty state are means over any states that are degenerate with them. Those within 0.3 eV can differ, since a flatter band nearby can outweigh that state.", "The rest of the states lies in shells that aren't named, such as most elements' outer s, or in no orbital, as between the atoms. Most metals' empty p shells aren't projected on, so their neighbours' counts and shares take in part of that weight.", "The d shell of Eu is wide enough to take in part of the neighbours' states, so its weight in the filled states can be too high.", "These states are calculated without spin–orbit coupling, which would split Eu 4f.", "The remaining notes are on the crystal's structure and ground state.", "r²SCAN puts Eu's filled 4f levels too high, which narrows the gap of a compound of divalent Eu or closes it, and its volume can be 5% too small. It also binds trivalent Eu too weakly, by about 0.6 eV for each Eu atom beyond its usual error, in our test against measurement.", "Beside the open 4f shell of trivalent Ce, Eu or Yb, the gap in r²SCAN usually opens at the 4f levels, and was 4 to 8 times too narrow in our tests on five oxides.", "r²SCAN can choose the wrong magnetic order, or give one to a crystal that really has none."], "caution": "Some of these results are doubtful; see the notes after them.", "structure": {"cell": {"a": 7.187, "b": 8.881, "c": 8.571, "alpha": 99.23, "beta": 106.48, "gamma": 112.24}, "sites": [["Eu", "2i", 0.095, 0.2599, 0.2652], ["H", "2i", 0.4903, 0.75, 0.86], ["P", "2i", 0.0702, 0.6568, 0.3792], ["P", "2i", 0.2097, 0.8935, 0.187], ["P", "2i", 0.3859, 0.4184, 0.7131], ["P", "2i", 0.424, 0.1511, 0.8703], ["O", "2i", 0.0567, 0.7609, 0.0209], ["O", "2i", 0.096, 0.6965, 0.5617], ["O", "2i", 0.1644, 0.5497, 0.3135], ["O", "2i", 0.1621, 0.8373, 0.3437], ["O", "2i", 0.1817, 0.4288, 0.7436], ["O", "2i", 0.1932, 0.0262, 0.8012], ["O", "2i", 0.2346, 0.0699, 0.2108], ["O", "2i", 0.3194, 0.3033, 0.5403], ["O", "2i", 0.4413, 0.4025, 0.2319], ["O", "2i", 0.4462, 0.8125, 0.9383], ["O", "2i", 0.4495, 0.9056, 0.228], ["O", "2i", 0.4615, 0.3344, 0.8558]], "relaxed_in": "r²SCAN", "starting_structure": "a measured one from the Crystallography Open Database"}, "values": {"filled_shells": {"Eu 5d": {"electrons_per_atom": 1.1, "centre_eV": -3.5, "lower_mark_eV": -5.8, "upper_mark_eV": -1.1}, "Eu 4f": {"electrons_per_atom": 6.1, "centre_eV": -0.68, "lower_mark_eV": -1.5, "upper_mark_eV": -0.1}, "H 1s": {"electrons_per_atom": 0.4, "centre_eV": -7.72, "lower_mark_eV": -9.8, "upper_mark_eV": -4.1}, "P 3p": {"electrons_per_atom": 1.1, "centre_eV": -5.88, "lower_mark_eV": -10.1, "upper_mark_eV": -2.1}, "O 2p": {"electrons_per_atom": 5.0, "centre_eV": -3.0, "lower_mark_eV": -7.4, "upper_mark_eV": -0.7}}, "shares_within_0.3_eV_of_the_valence_band_top_percent": {"Eu 4f": 75, "O 2p": 23, "the rest": 2}, "shares_within_0.3_eV_of_the_conduction_band_bottom_percent": {"Eu 4f": 89, "O 2p": 8, "the rest": 1}, "shares_of_the_highest_filled_state_percent": {"Eu 4f": 65, "O 2p": 33, "the rest": 2}, "shares_of_the_lowest_empty_state_percent": {"Eu 4f": 92, "O 2p": 5, "P 3p": 1, "the rest": 1}, "other_spins_edge_below_the_valence_band_top_eV": 0.34, "other_spins_edge_above_the_conduction_band_bottom_eV": 3.8, "top_and_bottom_have_opposite_spins": false}, "ground_state": {"method": "r²SCAN", "program": "our DFT code", "energy_above_hull_meV_per_atom": 0, "magnetic_order": "ferromagnetic", "kind_of_order_is_decided_in_this_method": false}, "notes_on_the_results": {"notes": ["What a shell has below the lowest energy that is counted, as in the 2s bands of N, O and F, is left out, so its count can be short. That limit may run through a band here, so the marks and centres of P 3p may depend on it.", "The remaining notes are on the crystal's structure and ground state.", "Its Eu has a moment of about 6 μB, which marks it as trivalent, or nearly so. The real trivalent ion has no moment in its ground state, since its orbital moment, which is left out here, cancels its spin. r²SCAN also puts its one empty majority-spin 4f level at or just above the Fermi level, which closes any real gap or makes it far too narrow.", "The magnetic order is undecided, since the lowest states are too close to rank with confidence."]}, "run_times": {"this_property": ["Our DFT code, r²SCAN single point with density of states (36 atoms, 80 k-points, 441-point k-mesh for the density of states, spin-polarised): 6.3 min on 16 vCPUs (AMD EPYC)."]}}